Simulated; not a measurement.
{"formula": "ZnSb", "space_group": "Pbca", "property": "sound speeds, the Debye temperature, and rough estimates of the thermal conductivity", "method": {"name": "Christoffel's equation for sound, starting from the crystal as relaxed in optB88-vdW", "program": "VASP 6.6.1", "run_in": "optB88-vdW", "by_quantity": ["Debye temperature, longitudinal speed of sound, transverse speed of sound: optB88-vdW, from the elastic constants"], "in_general": "The elastic constants, from strained cells in the ground state's own method, give the speeds and the Debye temperature. Cahill's model gives the conductivity of a glass, and Slack's formula a rough one for the crystal, with no scattering calculated and the anharmonicity guessed from Poisson's ratio. In our test on 51 measured crystals, with r²SCAN's elastic constants, Slack's was typically off by a factor of 2.6, either way. The ground state's own program gives the stresses. Our own scripts fit the elastic constants to them, and apply the published formulas."}, "values": {"longitudinal_sound_speed_of_a_polycrystal_in_km/s": 3.73, "shear_sound_speed_of_a_polycrystal_in_km/s": 2.14, "Debye_mean_of_the_sound_speeds_in_km/s": 2.37, "highest_sound_speed_in_any_direction_in_km/s": 3.95, "lowest_sound_speed_in_any_direction_in_km/s": 1.76, "acoustic_impedance_of_a_polycrystal_in_MRayl": 23.0, "Debye_temperature_from_the_elastic_constants_in_K": 240, "least_lattice_thermal_conductivity_at_300_K_by_Cahill's_model_in_W/(m_K)": 0.5, "lattice_thermal_conductivity_at_300_K_by_Slack's_formula_in_W/(m_K)": 2.7}, "structure": {"cell": {"a": 6.313, "b": 7.793, "c": 8.181}, "sites": [["Zn", "8c", 0.0432, 0.1073, 0.1269], ["Sb", "8c", 0.1414, 0.5835, 0.8904]], "relaxed_in": "optB88-vdW", "starting_structure": "a measured one from the Crystallography Open Database"}, "notes_on_the_results": {"notes": ["Sound, from the elastic constants by VASP's optB88-vdW: in a polycrystal 3.73 km/s lengthwise and 2.14 in shear, from a bulk modulus of 48.3 GPa, a shear modulus of 28.2 GPa and a density of 6.18 g/cm³. Its acoustic impedance is 23.0 MRayl.", "The three waves' speeds in km/s are 3.57, 2.53 and 2.21 along a; 3.89, 2.21 and 1.76 along b; 3.73, 2.53 and 1.76 along c. Over all directions they range from 1.76 to 3.95.", "Debye temperature: 240 K, from a mean speed of 2.37 km/s, which is over the single crystal's directions and weights the slowest waves most.", "Cahill's model gives 0.50 W/(m K) at 300 K for the conductivity that its lattice would have as a glass, which is roughly the least that it could have.", "Slack's formula gives 2.7 W/(m K) at 300 K, for 16 atoms in the primitive cell and a Grüneisen parameter of 1.53, which is only guessed from Poisson's ratio, 0.26. No scattering of phonons was calculated."]}, "run_times": {"this_calculation": ["The learned potential PET-OMat, finite-difference Hessian to precondition DFT's relaxation, 6 runs (16 atoms): 10 to 13 s each on 4 vCPUs (Intel Xeon), summing to 67 s.", "VASP, optB88-vdW relaxation in a fixed cell for the elastic constants, 6 runs (16 atoms, 504 k-points): from 25 min (3 steps) to 57 min (5 steps) on 32 vCPUs, summing to 4.5 h.", "Together these used 144 vCPU-hours."]}}